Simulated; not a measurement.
{"formula": "Sr2SiTe2S2", "space_group": "P2_1/m", "property": "surface energy and band edges", "of": {"face": "(1 0 -4)", "termination": "Sr0.5Te0.5 (out of Sr2SiTe2S2), with half a plane of Sr2SiTe2S2 at 2.16 Å, Sr1.5SiTe1.5S2 (out of Sr2SiTe2S2) at 4.30 Å and Sr2SiTe2S2 at 6.45 Å beneath it as cut"}, "method": {"name": "r²SCAN+rVV10 on a slab, with HSE06 for the band edges that are marked so", "program": "dft", "known_error": "In our tests on ten faces, ionisation energies were on average 0.4 eV off in HSE06 and 0.8 in r²SCAN, and up to 1.1 and 1.7 too low (MgO), and seven faces' affinities 0.3 and 0.4 eV off on average, and up to 0.9 and 1.2; the surface energy is untested."}, "notes": ["The cut isn't flat, but goes round some atoms.", "The cut breaks 8.7 Sr–S (3.11 to 3.14 Å) and 4.3 Sr–Te (3.44 Å) bonds per nm², for the two new faces together.", "The slab is bare and stoichiometric. A learned potential (PET-OMat) chose its cut and starting positions, from which r²SCAN+rVV10 relaxed it, with its middle held. A reconstruction may have been missed.", "The values leave out spin–orbit coupling.", "The remaining notes are on the crystal's structure and ground state.", "The gap in r²SCAN+rVV10 is typically 20 to 30% too narrow, by our tests."], "structure": {"cell": {"a": 7.127, "b": 6.79, "c": 8.57, "beta": 107.42}, "sites": [["Sr", "2e", 0.2045, 0.25, 0.05], ["Sr", "2e", 0.217, 0.25, 0.5551], ["Si", "2e", 0.7834, 0.25, 0.6945], ["Te", "2e", 0.6057, 0.25, 0.9052], ["Te", "2e", 0.6044, 0.25, 0.3969], ["S", "4f", 0.0197, 0.5058, 0.2555]], "relaxed_in": "r²SCAN+rVV10", "starting_structure": "a guess, made by putting other elements into another crystal's structure, and relaxing or resizing it with learned potentials", "slab": {"atoms": 112, "thickness_A": 17.1, "surface_cell": {"a": 6.79, "b": 27.2, "gamma": 90.0}}}, "values": {"surface_energy_J_per_m2": 0.51, "ionisation_energy_eV": 3.43, "electron_affinity_eV": 2.11, "ionisation_energy_hse06_eV": 3.63, "electron_affinity_hse06_eV": 1.92, "gap_at_face_eV": 1.32, "tensile_surface_stress_averaged_over_directions_N_per_m": 0.2, "outer_atoms_move_out_from_slab_middle_A": {"Sr": -0.37, "Te": 0.04}}, "ground_state": {"method": "r²SCAN+rVV10", "program": "dft", "energy_above_hull_meV_per_atom": 0, "magnetic_order": "none"}, "run_times": {"this_property": ["The learned potential PET-OMat, first guess at the structure, which DFT may not use (14 atoms): 11 s on 4 vCPUs (AMD EPYC).", "The learned potential PET-OMat, screening and relaxations of candidate slabs, 3 runs (at most 128 atoms): from 49 s (1 face) to 5.4 min (14 faces) on 16 vCPUs (AMD EPYC), summing to 7.7 min.", "r²SCAN+rVV10 relaxation in a fixed cell, 6 runs (cell with vacuum): from 25 s (28 atoms, 6 k-points, 4 steps) to 1.9 min (112 atoms, 3 k-points, 5 steps) on 16 vCPUs (AMD EPYC), summing to 5.0 min.", "r²SCAN+rVV10 single point, 7 runs (cell with vacuum): from 11 s (28 atoms, 9 k-points) to 57 s (112 atoms, 3 k-points) on 16 vCPUs (AMD EPYC), summing to 3.1 min.", "r²SCAN+rVV10 single point, 5 runs: from 12 s (14 atoms, 3×3×3 k-mesh) to 27 s (28 atoms, 4 k-points, cell with vacuum) on 4 vCPUs (AMD EPYC), summing to 94 s.", "r²SCAN+rVV10 single point with band energies, 3 runs (cell with vacuum): from 37 s (42 atoms, 9 k-points, bands at 14 k-points) to 3.6 min (112 atoms, 3 k-points, bands at 10 k-points) on 16 vCPUs (AMD EPYC), summing to 4.9 min.", "r²SCAN+rVV10 single point with band energies, 2 runs (14 atoms, bands at 1 k-point): 16 s (3×3×3 k-mesh) and 19 s (40 k-points) on 4 vCPUs (AMD EPYC).", "HSE06 single point with band energies (14 atoms, 40 k-points, bands at 2 k-points): 26 s on 32 vCPUs (AMD EPYC).", "HSE06 single point, 3 runs (cell with vacuum): from 32 s (28 atoms, 4 k-points) to 2.5 min (70 atoms, 2 k-points) on 16 vCPUs (AMD EPYC), summing to 3.8 min.", "Together these used 7.0 vCPU-hours.", "These runs were for 3 cuts of its faces together."]}}